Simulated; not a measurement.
{"formula": "Mg2PdIn2", "space_group": "I4/mmm", "property": "relaxed structure and formation energy", "method": {"name": "r²SCAN", "program": "dft", "known_error": "On alloys and other crystals with few anions or none in our tests, it missed measured formation enthalpies by 0.05 eV per atom and volumes by 1.5% on average. Its competing phases and elements may have used any of our builds. Put on one zero, their energies agreed within 0.13 meV per atom in nine of ten, but about one magnetic run in fifty ended in another state."}, "notes": ["A learned potential took the relaxation's first steps, and DFT finished it. No distortion of lower symmetry was looked for, except any that an order of spins or orbitals brings, so the crystal may be unstable against one.", "The hull is built from a list of measured and predicted phases of these elements, in the same method. Most of those were relaxed by a learned potential and then loosely by DFT, which in a few left the potential's cell as it was.", "In our tests the cohesive energies of 22 transition metals missed by 0.4 eV per atom on average, and a compound carries its elements' errors in proportion.", "The states at the Fermi level are averaged over about 0.1 eV.", "The formation energy is relative to hcp Mg, fcc Pd (ferromagnetic in r²SCAN, unlike the real metal; the moments lower that metal by about 10 meV per Pd atom) and tetragonal In.", "Our list of phases has no other structure of this formula, so none was compared."], "caution": "Some of these results are doubtful; see the notes after them.", "structure": {"cell": {"a": 3.143, "c": 20.882}, "sites": [["Mg", "4e", 0, 0, 0.4239], ["Pd", "2a", 0, 0, 0], ["In", "4e", 0, 0, 0.188]], "relaxed_in": "r²SCAN", "before_relaxation": {"source": "a calculated one from the Alexandria database", "space_group": "I4/mmm", "cell": {"a": 3.164, "c": 21.202}, "sites": [["Mg", "4e", 0, 0, 0.4243], ["Pd", "2a", 0, 0, 0], ["In", "4e", 0, 0, 0.1897]]}}, "values": {"formation_energy_eV_per_atom": -0.337, "energy_above_hull_meV_per_atom": 58, "cohesive_energy_eV_per_atom": 2.8, "band_gap_eV": 0.0, "states_at_fermi_level_per_eV_per_atom": 0.42, "unenhanced_sommerfeld_coefficient_mJ_per_K2_per_mol_of_atoms": 0.98, "density_g_per_cm3": 6.19, "volume_Å3_per_atom": 20.63, "magnetic_order": "none", "dimensions_of_bonding": 3, "is_polar": false, "nearest_neighbours_Å": {"Mg–Pd": 2.73, "In–In": 3.14}, "neighbours": {"Mg": "4 Pd at 2.73 Å, 5 Mg (4 at 3.14 and 1 at 3.18 Å) and 4 In at 3.23 Å", "Pd": "8 Mg at 2.73 Å and 4 Pd at 3.14 Å [distorted cuboctahedron]", "In": "8 In (4 at 3.14 and 4 at 3.41 Å) and 4 Mg at 3.23 Å"}, "shortest_distances_of_other_pairs_Å": {"Pd–In": 3.93}, "lowest_mixture_of_other_formulas": [{"formula": "Mg5Pd2In4", "space_group": "Pbam", "share_of_atoms": 0.868, "formation_energy_eV_per_atom": -0.38, "structure_is_from": "Alexandria"}, {"formula": "Pd3In7", "space_group": "Im-3m", "share_of_atoms": 0.105, "formation_energy_eV_per_atom": -0.458, "structure_is_from": "the Materials Project"}, {"formula": "MgPd2In2", "space_group": "P-3m1", "share_of_atoms": 0.026, "formation_energy_eV_per_atom": -0.617, "structure_is_from": "Alexandria"}], "energy_above_that_mixture_meV_per_atom": 58}, "notes_on_the_results": {"notes": ["In a separate calculation of its elastic constants at 0 K, a strain lowered the structure's energy, so it came out mechanically unstable. These values are for it undistorted.", "The relaxed crystal is itself among the listed phases, one from Alexandria.", "No moments survive from a start with parallel spins."]}, "run_times": {"relaxation_and_ground_state": ["The learned potential PET-MAD, first guess at the structure, which DFT may not use (5 atoms): 13 s on 4 vCPUs (AMD EPYC).", "r²SCAN single point, 3 runs (5 atoms): from 4 s (100 k-points, spin-polarised) to 6 s (324 k-points, spin-polarised, light settings) on 4 vCPUs (Intel Xeon), summing to 15 s.", "r²SCAN relaxation, 2 runs (5 atoms): 9 s (400 k-points, 6 steps) and 11 s (1,024 k-points, 5 steps) on 4 vCPUs.", "r²SCAN single point with band energies (5 atoms, 484 k-points, bands at 198 k-points): 22 s on 4 vCPUs (Intel Xeon Platinum 8175M).", "Together these used 4.7 vCPU-minutes."]}}